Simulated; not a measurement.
{"series": "Monolayers with W on the site of an anion", "what_changes": "the host", "about": "These values are gathered from the members' own records, and the series may have further members that aren't given here. A pair of members is compared in the methods that have both. The methods disagree on it if two put it in opposite orders, each by more than any stated margin, and it's otherwise too close to tell if one is within that margin. Signs are counted likewise. A percentage is null where the mean size is within the margin. Agreement between methods doesn't show that they're right.", "quantities": [{"quantity": "the neutral defect's formation energy, with every element from its own phase, in eV", "methods_and_checks": ["Plane-wave DFT, of single defects or pairs in free-standing monolayers, in cells of 72 to 252 sites at Γ, with no spin–orbit coupling. Each charge's lowest shape and spin was searched for, and charged cells are corrected to a lone defect. HSE06, r²SCAN+rVV10 and rev-vdW-DF2 are relaxed on their own lattices. The screened hybrid, whose exact exchange follows the sheet's screening, is a single point on HSE06's structure. X_Y is X on a site of Y, v a vacancy, ad an adatom and i an interstitial. The levels missed their lab check, by about 15% of the gap against 12 that were measured on substrates, and ordered those no better than chance. HSE06's type of doping was right in 24 of 26 cases. No formation energy was checked against a measurement."], "members": [{"member": "W_S in MoS₂", "HSE06": 6.44, "r²SCAN+rVV10": 6.62, "rev-vdW-DF2": 6.44}, {"member": "W_S in WS₂", "HSE06": 6.81, "r²SCAN+rVV10": 6.94, "rev-vdW-DF2": 6.75}, {"member": "W_Se in WSe₂", "HSE06": 6.44, "r²SCAN+rVV10": 6.47, "rev-vdW-DF2": 6.18}, {"member": "W_Se in MoSe₂", "HSE06": 6.15, "r²SCAN+rVV10": 6.18, "rev-vdW-DF2": 5.86}, {"member": "W_Te in MoTe₂", "HSE06": 4.8, "r²SCAN+rVV10": 4.83, "rev-vdW-DF2": 4.55}, {"member": "W_N in h-BN", "note": "The defect bends or strains the whole cell, so its energies depend on the cell's size, and a substrate would change them.", "HSE06": 11.36, "r²SCAN+rVV10": 11.61, "rev-vdW-DF2": 11.35}, {"member": "W_Se in InSe", "note": "At the charge 0 the same atoms were 1.6 eV lower as another defect, in HSE06, which isn't counted.", "HSE06": 6.53, "r²SCAN+rVV10": 6.63, "rev-vdW-DF2": 5.84}, {"member": "W_S in HfS₂", "note": "The defect overlaps its images, so this value depends on the cell's size. In r²SCAN+rVV10 it moves by +0.12 eV from Γ to the zone's boundary.", "HSE06": 7.63, "r²SCAN+rVV10": 7.82, "rev-vdW-DF2": 7.07}, {"member": "W_Se in PtSe₂", "note": "The defect overlaps its images, so this value depends on the cell's size. In r²SCAN+rVV10 it moves by +0.17 eV from Γ to the zone's boundary. At the charge 0 the same atoms were 1.6 eV lower as another defect, in HSE06, which isn't counted.", "HSE06": 4.63, "r²SCAN+rVV10": 4.52, "rev-vdW-DF2": 4.11}, {"member": "W_S in SnS₂", "note": "At the charge 0 the same atoms were 2.7 eV lower as another defect, in HSE06, which isn't counted.", "HSE06": 4.71, "r²SCAN+rVV10": 5.05, "rev-vdW-DF2": 4.3}, {"member": "W_N in WSi₂N₄", "HSE06": 8.71, "r²SCAN+rVV10": 9.11, "rev-vdW-DF2": 8.74}, {"member": "W_N(inner) in WSi₂N₄", "HSE06": 8.45, "r²SCAN+rVV10": 8.83, "rev-vdW-DF2": 8.12}, {"member": "W_S in WSSe", "HSE06": 6.89, "r²SCAN+rVV10": 7.01, "rev-vdW-DF2": 6.79}, {"member": "W_Se in WSSe", "HSE06": 6.3, "r²SCAN+rVV10": 6.34, "rev-vdW-DF2": 6.08}, {"member": "W_Te in WTe₂", "HSE06": 4.88, "r²SCAN+rVV10": 4.81, "rev-vdW-DF2": 4.53}], "agreement": {"margin": 0.1, "all methods": {"on_each_member's_sign": {"agree": 15, "disagree": 0}, "on_each_pair's_order": {"agree": 94, "disagree": 4, "too_close_to_tell": 7}}, "r²SCAN+rVV10 against HSE06": {"on_each_member's_sign": {"agree": 15, "disagree": 0}, "on_each_pair's_order": {"agree": 97, "disagree": 1, "too_close_to_tell": 7}, "mean_difference": 0.136, "mean_absolute_difference_as_percent_of_the_mean_size": 2.4, "mean_absolute_difference_in_changes_between_members_as_percent_of_their_mean_size": 9.2}, "rev-vdW-DF2 against HSE06": {"on_each_member's_sign": {"agree": 15, "disagree": 0}, "on_each_pair's_order": {"agree": 95, "disagree": 1, "too_close_to_tell": 9}, "mean_difference": -0.268, "mean_absolute_difference_as_percent_of_the_mean_size": 4.1, "mean_absolute_difference_in_changes_between_members_as_percent_of_their_mean_size": 12.9}}}, {"quantity": "the (+1/0) level, in eV above the middle of each method's own gap", "methods_and_checks": ["Plane-wave DFT, of single defects or pairs in free-standing monolayers, in cells of 72 to 252 sites at Γ, with no spin–orbit coupling. Each charge's lowest shape and spin was searched for, and charged cells are corrected to a lone defect. HSE06, r²SCAN+rVV10 and rev-vdW-DF2 are relaxed on their own lattices. The screened hybrid, whose exact exchange follows the sheet's screening, is a single point on HSE06's structure. X_Y is X on a site of Y, v a vacancy, ad an adatom and i an interstitial. The levels missed their lab check, by about 15% of the gap against 12 that were measured on substrates, and ordered those no better than chance. HSE06's type of doping was right in 24 of 26 cases. No formation energy was checked against a measurement."], "members": [{"member": "W_S in MoS₂", "note": "HSE06's gap is 2.22 eV.", "HSE06": -0.16, "screened hybrid": -0.09, "r²SCAN+rVV10": -0.12, "rev-vdW-DF2": -0.14}, {"member": "W_S in WS₂", "note": "HSE06's gap is 2.36 eV.", "HSE06": -0.37, "screened hybrid": -0.31, "r²SCAN+rVV10": -0.31, "rev-vdW-DF2": -0.33}, {"member": "W_Se in WSe₂", "note": "HSE06's gap is 2.08 eV.", "HSE06": -0.37, "screened hybrid": -0.32, "r²SCAN+rVV10": -0.32, "rev-vdW-DF2": -0.32}, {"member": "W_Se in MoSe₂", "note": "HSE06's gap is 1.98 eV.", "HSE06": -0.3, "screened hybrid": -0.15, "r²SCAN+rVV10": -0.3, "rev-vdW-DF2": -0.36}, {"member": "W_Te in MoTe₂", "note": "HSE06's gap is 1.57 eV.", "HSE06": -0.44, "screened hybrid": -0.32, "r²SCAN+rVV10": -0.36, "rev-vdW-DF2": -0.38}, {"member": "W_N in h-BN", "note": "HSE06's gap is 5.67 eV. At the charge +1, r²SCAN+rVV10 has another shape or spin than HSE06, and rev-vdW-DF2 starts from that.", "HSE06": -2.05, "screened hybrid": -2.0, "r²SCAN+rVV10": -2.35, "rev-vdW-DF2": -2.01}, {"member": "W_Se in InSe", "note": "HSE06's gap is 2.27 eV. At the charge 0 the same atoms were 1.6 eV lower as another defect, in HSE06, which isn't counted.", "HSE06": -0.43, "screened hybrid": -0.42, "r²SCAN+rVV10": -0.49, "rev-vdW-DF2": -0.42}, {"member": "W_S in HfS₂", "note": "HSE06's gap is 2.18 eV.", "HSE06": 0.57, "screened hybrid": 0.56, "r²SCAN+rVV10": 0.43, "rev-vdW-DF2": 0.2}, {"member": "W_Se in PtSe₂", "note": "HSE06's gap is 1.98 eV. At the charge +1, r²SCAN+rVV10 has another shape or spin than HSE06, and rev-vdW-DF2 starts from that. At the charge +1 the same atoms were 0.4 eV lower as another defect, in r²SCAN+rVV10's rough search, which isn't counted. At the charge 0 the same atoms were 1.6 eV lower as another defect, in HSE06, which isn't counted.", "HSE06": -0.71, "screened hybrid": -0.66, "r²SCAN+rVV10": -0.65, "rev-vdW-DF2": -0.64}, {"member": "W_S in SnS₂", "note": "HSE06's gap is 2.52 eV. At the charge +1 the same atoms were 1.6 eV lower as another defect, in HSE06, which isn't counted. At the charge 0 the same atoms were 2.7 eV lower as another defect, in HSE06, which isn't counted.", "HSE06": 0.44, "screened hybrid": 0.41, "r²SCAN+rVV10": 0.25}, {"member": "W_N in WSi₂N₄", "note": "No such level was found in or near the gap."}, {"member": "W_N(inner) in WSi₂N₄", "note": "HSE06's gap is 2.64 eV.", "HSE06": -0.93, "screened hybrid": -0.92, "r²SCAN+rVV10": -0.93, "rev-vdW-DF2": -0.85}, {"member": "W_S in WSSe", "note": "HSE06's gap is 2.24 eV.", "HSE06": -0.36, "screened hybrid": -0.31, "r²SCAN+rVV10": -0.31, "rev-vdW-DF2": -0.33}, {"member": "W_Se in WSSe", "note": "HSE06's gap is 2.24 eV.", "HSE06": -0.33, "screened hybrid": -0.27, "r²SCAN+rVV10": -0.26, "rev-vdW-DF2": -0.28}, {"member": "W_Te in WTe₂", "note": "HSE06's gap is 1.53 eV.", "HSE06": -0.3, "screened hybrid": -0.24, "r²SCAN+rVV10": -0.25, "rev-vdW-DF2": -0.29}], "agreement": {"margin": 0.1, "all methods": {"on_each_member's_sign": {"agree": 13, "disagree": 0, "too_close_to_tell": 1}, "on_each_pair's_order": {"agree": 63, "disagree": 0, "too_close_to_tell": 28}}, "screened hybrid against HSE06": {"on_each_member's_sign": {"agree": 13, "disagree": 0, "too_close_to_tell": 1}, "on_each_pair's_order": {"agree": 65, "disagree": 0, "too_close_to_tell": 26}, "mean_difference": 0.05, "mean_absolute_difference_as_percent_of_the_mean_size": 10.1, "mean_absolute_difference_in_changes_between_members_as_percent_of_their_mean_size": 8.5}, "r²SCAN+rVV10 against HSE06": {"on_each_member's_sign": {"agree": 14, "disagree": 0}, "on_each_pair's_order": {"agree": 66, "disagree": 0, "too_close_to_tell": 25}, "mean_difference": -0.0164, "mean_absolute_difference_as_percent_of_the_mean_size": 14.8, "mean_absolute_difference_in_changes_between_members_as_percent_of_their_mean_size": 19.4}, "rev-vdW-DF2 against HSE06": {"on_each_member's_sign": {"agree": 13, "disagree": 0}, "on_each_pair's_order": {"agree": 51, "disagree": 0, "too_close_to_tell": 27}, "mean_difference": 0.00231, "mean_absolute_difference_as_percent_of_the_mean_size": 12.2, "mean_absolute_difference_in_changes_between_members_as_percent_of_their_mean_size": 17.1}}}, {"quantity": "the (0/-1) level, in eV above the middle of each method's own gap", "methods_and_checks": ["Plane-wave DFT, of single defects or pairs in free-standing monolayers, in cells of 72 to 252 sites at Γ, with no spin–orbit coupling. Each charge's lowest shape and spin was searched for, and charged cells are corrected to a lone defect. HSE06, r²SCAN+rVV10 and rev-vdW-DF2 are relaxed on their own lattices. The screened hybrid, whose exact exchange follows the sheet's screening, is a single point on HSE06's structure. X_Y is X on a site of Y, v a vacancy, ad an adatom and i an interstitial. The levels missed their lab check, by about 15% of the gap against 12 that were measured on substrates, and ordered those no better than chance. HSE06's type of doping was right in 24 of 26 cases. No formation energy was checked against a measurement."], "members": [{"member": "W_S in MoS₂", "note": "HSE06's gap is 2.22 eV.", "HSE06": 0.83, "screened hybrid": 0.85, "r²SCAN+rVV10": 0.82}, {"member": "W_S in WS₂", "note": "HSE06's gap is 2.36 eV.", "HSE06": 0.78, "screened hybrid": 0.78, "r²SCAN+rVV10": 0.77, "rev-vdW-DF2": 0.79}, {"member": "W_Se in WSe₂", "note": "HSE06's gap is 2.08 eV.", "HSE06": 0.51, "screened hybrid": 0.51, "r²SCAN+rVV10": 0.42, "rev-vdW-DF2": 0.35}, {"member": "W_Se in MoSe₂", "note": "HSE06's gap is 1.98 eV.", "HSE06": 0.46, "screened hybrid": 0.41, "r²SCAN+rVV10": 0.45, "rev-vdW-DF2": 0.43}, {"member": "W_Te in MoTe₂", "note": "HSE06's gap is 1.57 eV.", "HSE06": 0.3, "screened hybrid": 0.28, "r²SCAN+rVV10": 0.3, "rev-vdW-DF2": 0.34}, {"member": "W_N in h-BN", "note": "HSE06's gap is 5.67 eV.", "HSE06": 1.21, "screened hybrid": 1.51, "r²SCAN+rVV10": 0.89, "rev-vdW-DF2": 0.83}, {"member": "W_Se in InSe", "note": "HSE06's gap is 2.27 eV. At the charge 0 the same atoms were 1.6 eV lower as another defect, in HSE06, which isn't counted.", "HSE06": 0.92, "screened hybrid": 0.9, "r²SCAN+rVV10": 0.85, "rev-vdW-DF2": 0.94}, {"member": "W_S in HfS₂", "note": "HSE06's gap is 2.18 eV.", "HSE06": 1.16, "screened hybrid": 1.06, "r²SCAN+rVV10": 0.89, "rev-vdW-DF2": 0.78}, {"member": "W_Se in PtSe₂", "note": "HSE06's gap is 1.98 eV. At the charge -1, r²SCAN+rVV10 has another shape or spin than HSE06, and rev-vdW-DF2 starts from that. At the charge 0 the same atoms were 1.6 eV lower as another defect, in HSE06, which isn't counted. At the charge -1 the same atoms were 0.4 eV lower as another defect, in HSE06, which isn't counted.", "r²SCAN+rVV10": 0.52, "rev-vdW-DF2": 0.6}, {"member": "W_S in SnS₂", "note": "HSE06's gap is 2.52 eV. At the charge 0 the same atoms were 2.7 eV lower as another defect, in HSE06, which isn't counted. At the charge -1 the same atoms were 1.1 eV lower as another defect, in r²SCAN+rVV10's rough search, which isn't counted.", "HSE06": 0.96, "screened hybrid": 0.9, "rev-vdW-DF2": 0.97}, {"member": "W_N in WSi₂N₄", "note": "HSE06's gap is 2.64 eV.", "HSE06": 0.4, "screened hybrid": 0.44, "r²SCAN+rVV10": 0.33, "rev-vdW-DF2": 0.07}, {"member": "W_N(inner) in WSi₂N₄", "note": "HSE06's gap is 2.64 eV.", "HSE06": 0.55, "screened hybrid": 0.61, "r²SCAN+rVV10": 0.5, "rev-vdW-DF2": 0.35}, {"member": "W_S in WSSe", "note": "HSE06's gap is 2.24 eV. At the charge -1, r²SCAN+rVV10 has another shape or spin than HSE06, and rev-vdW-DF2 starts from that.", "HSE06": 0.71, "screened hybrid": 0.7, "r²SCAN+rVV10": 0.67, "rev-vdW-DF2": 0.54}, {"member": "W_Se in WSSe", "note": "HSE06's gap is 2.24 eV.", "HSE06": 0.78, "screened hybrid": 0.78, "r²SCAN+rVV10": 0.77, "rev-vdW-DF2": 0.78}, {"member": "W_Te in WTe₂", "note": "HSE06's gap is 1.53 eV.", "HSE06": 0.26, "screened hybrid": 0.23, "r²SCAN+rVV10": 0.25, "rev-vdW-DF2": 0.3}]}]}